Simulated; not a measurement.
{"formula": "Cs3Pb2PaS6", "space_group": "C2/m", "property": "Bader charges", "method": {"name": "r²SCAN+rVV10, with Bader's analysis of the density", "program": "our DFT code", "known_error": "In our tests on over 100 crystals, our DFT code's and VASP's mean charges of an element differed by 0.01 e in the median, and by about 0.3 e at most, in perchlorates, where our DFT code's match a calculation with all the electrons."}, "notes": ["A Bader charge is not an oxidation state: in a salt it's usually smaller, and in an alloy it also counts how the atoms share the space.", "Our own script averages the atoms' charges, and gives any maximum of the density on a bond between two like atoms of a non-metal or metalloid to those atoms.", "The values leave out spin–orbit coupling.", "The remaining notes are on the crystal's structure and ground state.", "Few compounds of Pa have been made, so a missing competing phase is likelier than usual.", "Without spin–orbit coupling, the gap in r²SCAN+rVV10 of a compound of Pb, Bi or Po can be far wider than the real one, as it is in PbTe and Bi₂Te₃.", "With spin–orbit coupling a gap in r²SCAN+rVV10 is usually too narrow, so it needn't be nearer the real one than the gap without."], "values": {"mean_charges_e": {"Cs": 0.79, "Pb": 1.07, "Pa": 2.34, "S": -1.14}, "mean_basin_volumes_Å3": {"Cs": 36.8, "Pb": 25.6, "Pa": 19.0, "S": 31.8}}, "structure": {"cell": {"a": 7.384, "b": 12.72, "c": 8.26, "beta": 106.97}, "sites": [["Cs", "2a", 0, 0, 0], ["Cs", "4g", 0, 0.3211, 0], ["Pb", "4h", 0, 0.1654, 0.5], ["Pa", "2d", 0, 0.5, 0.5], ["S", "4i", 0.2649, 0, 0.6933], ["S", "8j", 0.2125, 0.3491, 0.6867]], "relaxed_in": "r²SCAN+rVV10", "starting_structure": "a calculated one from the Alexandria database"}, "ground_state": {"method": "r²SCAN+rVV10", "program": "our DFT code", "energy_above_hull_meV_per_atom": 0, "magnetic_order": "none"}, "run_times": {"this_property": ["Our DFT code, r²SCAN+rVV10 single point with Bader charges (12 atoms, 5×5×5 k-mesh): 10 s on 16 vCPUs (AMD EPYC)."]}}